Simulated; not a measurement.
{"formula": "LaEu2PdPt2Pb3", "space_group": "Amm2", "property": "plasma frequency and Fermi velocity", "method": {"name": "r²SCAN", "program": "The DFT code and BoltzTraP2 26.3.1", "known_error": "In our tests on 28 metals, its plasma frequencies missed the measured ones by 13% in the median and were mostly too high, most of all in the magnets Fe and FeSn, at 1.7 and 2.6 times the measured."}, "notes": ["BoltzTraP2 interpolated the bands from 1530 irreducible k-points. The sums over the Fermi surface are at 300 K, without spin–orbit coupling. The plasma frequency is Drude's, unscreened. All electrons are taken to have one mean free path λ, which isn't calculated. Correlations that make electrons heavier are left out.", "These are the figures of the magnetic order that is given, and can change much with that order.", "The remaining notes are on the crystal's structure and ground state.", "r²SCAN puts Eu's filled 4f levels too high, which narrows the gap of a compound of divalent Eu or closes it, and its volume can be 5% too small.", "r²SCAN can choose the wrong magnetic order in a metal."], "values": {"plasma_frequency_eV": 2.36, "rms_fermi_velocity_1e5_m_per_s": 2.42, "resistivity_times_mean_free_path_1e-16_ohm_m2": 25.2, "lowest_plasma_frequency_eV": 1.75, "highest_plasma_frequency_eV": 3.22, "resistivity_times_mean_free_path_along_best_axis_1e-16_ohm_m2": 14.7, "resistivity_times_mean_free_path_along_worst_axis_1e-16_ohm_m2": 40.0}, "structure": {"cell": {"a": 4.071, "b": 13.661, "c": 7.96}, "sites": [["La", "2a", 0, 0, 0], ["Eu", "4d", 0, 0.2052, 0.3799], ["Pd", "2a", 0, 0, 0.592], ["Pt", "4e", 0.5, 0.1613, 0.0801], ["Pb", "2b", 0.5, 0, 0.3354], ["Pb", "4e", 0.5, 0.1317, 0.7109]], "relaxed_in": "r²SCAN", "starting_structure": "a calculated one from the Open Quantum Materials Database"}, "ground_state": {"method": "r²SCAN", "program": "dft", "energy_above_hull_meV_per_atom": 0, "magnetic_order": "antiferromagnetic"}, "notes_on_the_results": {"notes": ["The plasma frequency is 3.22 eV along a, 1.81 along b and 1.75 along c, with a root mean square of 2.36. On their own k-mesh, these sums have 0.89 states per eV and atom at the Fermi level.", "The resistivity times λ is 14.7 × 10⁻¹⁶ Ω m² along a, 38.5 along c and 40.0 along b, with a harmonic mean of 25.2."]}, "run_times": {"this_property": ["r²SCAN single point with band energies, 14 runs (18 atoms, 210 k-points, spin-polarised): from 94 s (bands at 42 k-points) to 13 min (bands at 306 k-points) on 16 vCPUs (Intel Xeon), summing to 89 min.", "BoltzTraP2, band interpolation and Boltzmann transport, 5 runs (18 atoms, 48 bands): from 4 s (42 irreducible k-points) to 21 s (1,530 irreducible k-points) on 4 vCPUs (AMD EPYC), summing to 47 s.", "Together these used 24 vCPU-hours."]}}